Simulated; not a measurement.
{"formula": "Ti3ZnN", "space_group": "Cmcm", "property": "orbital make-up of the electronic states", "method": {"name": "r²SCAN, with Löwdin's projections of the states", "program": "our DFT code", "known_error": "In our tests on 61 crystals, our DFT code and VASP agreed within 0.05 eV on a centre and 1 point on a share nine times in ten, but another choice of orbitals often changes a share by 10 to 60% of itself, and typically moves a centre by 0.1 eV, or by 0.3 for an early metal's d and 0.7 for a metal's p."}, "notes": ["Our DFT code projects the states on free atoms' orbitals, made orthogonal by Löwdin's method, and our own script averages over energy, so counts and shares are approximate.", "A shell's centre is the mean energy of the middle 80% of its filled states, over all its element's atoms, and its marks are the means around their 10% and 90% points. Its count includes its share of the bonds, so a formally empty shell has one too.", "What a shell has below the lowest energy that is counted, as in the 2s bands of N, O and F, is left out, so its count can be short.", "In our tests against measurement (in arXiv:1505.05245 and arXiv:2007.11150), r²SCAN put the d states of Zn and Cd 1.6 to 3.2 eV too high.", "Energies are from the Fermi level, and states are counted down to −12 eV, or −17 for Zn 3d. A shell may have gaps between its marks, so its centre is a mean and needn't be a level. Weight in a distant band can pull a mark far out, and the centre too.", "Densities of states are of both spins, and are converged to about 5%, except beside narrow peaks and in dips. Those at the Fermi level are averaged over about 0.1 eV, so beside a steep edge they take in its tail.", "The rest of the states lies in shells that aren't named, such as most elements' outer s, or in no orbital, as between the atoms. Most metals' empty p shells aren't projected on, so their neighbours' counts and shares take in part of that weight."], "structure": {"cell": {"a": 3.064, "b": 10.632, "c": 8.292}, "sites": [["Ti", "4c", 0, 0.0386, 0.25], ["Ti", "8f", 0, 0.3746, 0.0417], ["Zn", "4c", 0, 0.7459, 0.25], ["N", "4a", 0, 0, 0]], "relaxed_in": "r²SCAN", "starting_structure": "a calculated one from the Materials Project"}, "values": {"filled_shells": {"Ti 3d": {"electrons_per_atom": 2.9, "centre_eV": -1.81, "lower_mark_eV": -5.5, "upper_mark_eV": -0.3}, "Zn 3d": {"electrons_per_atom": 9.9, "centre_eV": -7.21, "lower_mark_eV": -7.4, "upper_mark_eV": -7.1}, "N 2p": {"electrons_per_atom": 4.2, "centre_eV": -5.28, "lower_mark_eV": -6.3, "upper_mark_eV": -4.1}}, "states_at_the_fermi_level_per_eV_per_atom": 0.66, "mean_states_per_eV_per_atom_in_ranges_from_the_fermi_level": {"−1.5 to 0 eV": 0.83, "−0.3 to 0 eV": 0.64, "0 to 0.3 eV": 0.63, "0 to 1.5 eV": 0.7}, "shares_at_the_fermi_level_percent": {"Ti 3d": 86, "N 2p": 1, "Zn 3d": 1, "the rest": 12}, "states_at_the_fermi_level_per_eV_per_atom_of_its_element": {"Ti 3d": 0.95, "Zn 3d": 0.031, "N 2p": 0.032}}, "ground_state": {"method": "r²SCAN", "program": "our DFT code", "energy_above_hull_meV_per_atom": 0, "magnetic_order": "none"}, "notes_on_the_results": {"notes": ["Within 1.5 eV of the Fermi level the density of states, per eV and atom and averaged over about 0.1 eV, is highest (1.13) at −0.95 eV. It stays above half of that from −1.88 to −0.73 eV. Within 1.5 eV of the Fermi level it is lowest (0.51) at −0.70 eV."]}, "run_times": {"this_property": ["Our DFT code, r²SCAN single point with density of states (10 atoms, 720 k-points, 3,872-point k-mesh for the density of states): 28 s on 16 vCPUs (AMD EPYC)."]}}